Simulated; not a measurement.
{"series": "Core levels after a step on bare wurtzite ZnO(10-10): AlMe₃ monomer loses one Me after another, the first as it arrives from the gas", "what_changes": "the number of ligands already lost", "about": "These values are gathered from the members' own records, and the series may have further members that aren't given here. A pair of members is compared in the methods that have both. The methods disagree on it if two put it in opposite orders, each by more than any stated margin, and it's otherwise too close to tell if one is within that margin. Signs are counted likewise. A percentage is null where the mean size is within the margin. Agreement between methods doesn't show that they're right.", "quantities": [{"quantity": "Al 2p3/2 binding energy from the clean face's vacuum level, in eV", "methods_and_checks": ["Plane-wave PAW DFT in VASP 6.6.1, as the difference of total energies with and without a core hole, corrected on a surface for the hole's periodic images. Each functional takes the same structure, which r²SCAN+rVV10 in our DFT code relaxed, mostly from a learned potential's proposal. Each element's binding energies are tied to one measured line, so the functionals' agreement on their size shows little, and it's their changes between members that test them. The runs have a frozen core, and on our test molecules r²SCAN's 2p shifts of Al, Si, P and S were on average 6 to 7% larger than all-electron PySCF's, by up to 0.6 eV, and some metals' were off by as large a share or more. A small shift whose initial- and final-state parts nearly cancel can be off by a larger one. A member with unlike atoms of an element gives the sort that its note names. Unless the quantity names an element, that atom can be of another element from one member to the next, as the one that binds comes first. Outside metals each face has its own zero, its vacuum level, so a change of binding energy between faces includes that of their potentials, and spectra wouldn't show it as it stands. Members can differ in their site and coverage, and their own records have the known errors."], "members": [{"member": "0", "note": "2p3/2 of Al in C2H6Al, bonded to 2 C, and to 2 O of the surface; its sort is unchecked against measurements", "r²SCAN": 78.6, "HSE06": 78.53, "PBEsol": 78.48}, {"member": "1", "note": "2p3/2 of Al in CH3Al, bonded to C, and to 3 O of the surface; its sort is unchecked against measurements", "r²SCAN": 78.41, "HSE06": 78.3, "PBEsol": 78.31}], "agreement": {"margin": 0.1, "all methods": {"on_each_member's_sign": {"agree": 2, "disagree": 0}, "on_each_pair's_order": {"agree": 1, "disagree": 0}}, "HSE06 against r²SCAN": {"on_each_member's_sign": {"agree": 2, "disagree": 0}, "on_each_pair's_order": {"agree": 1, "disagree": 0}, "mean_difference": -0.09, "mean_absolute_difference_as_percent_of_the_mean_size": 0.1, "mean_absolute_difference_in_changes_between_members_as_percent_of_their_mean_size": 21.1}, "PBEsol against r²SCAN": {"on_each_member's_sign": {"agree": 2, "disagree": 0}, "on_each_pair's_order": {"agree": 1, "disagree": 0}, "mean_difference": -0.11, "mean_absolute_difference_as_percent_of_the_mean_size": 0.1, "mean_absolute_difference_in_changes_between_members_as_percent_of_their_mean_size": 10.5}}}, {"quantity": "C 1s binding energy from the clean face's vacuum level, in eV", "methods_and_checks": ["Plane-wave PAW DFT in VASP 6.6.1, as the difference of total energies with and without a core hole, corrected on a surface for the hole's periodic images. Each functional takes the same structure, which r²SCAN+rVV10 in our DFT code relaxed, mostly from a learned potential's proposal. Each element's binding energies are tied to one measured line, so the functionals' agreement on their size shows little, and it's their changes between members that test them. The runs have a frozen core, and on our test molecules r²SCAN's 2p shifts of Al, Si, P and S were on average 6 to 7% larger than all-electron PySCF's, by up to 0.6 eV, and some metals' were off by as large a share or more. A small shift whose initial- and final-state parts nearly cancel can be off by a larger one. A member with unlike atoms of an element gives the sort that its note names. Unless the quantity names an element, that atom can be of another element from one member to the next, as the one that binds comes first. Outside metals each face has its own zero, its vacuum level, so a change of binding energy between faces includes that of their potentials, and spectra wouldn't show it as it stands. Members can differ in their site and coverage, and their own records have the known errors."], "members": [{"member": "0", "note": "1s of C in CH3, bonded to 3 H, and to Zn of the surface; its sort is unchecked against measurements", "r²SCAN": 287.87, "HSE06": 287.82, "PBEsol": 288.03}, {"member": "1", "note": "1s of C in CH3, bonded to 3 H, and to Zn of the surface; its sort is unchecked against measurements", "r²SCAN": 287.71, "HSE06": 287.61, "PBEsol": 287.9}], "agreement": {"margin": 0.1, "all methods": {"on_each_member's_sign": {"agree": 2, "disagree": 0}, "on_each_pair's_order": {"agree": 1, "disagree": 0}}, "HSE06 against r²SCAN": {"on_each_member's_sign": {"agree": 2, "disagree": 0}, "on_each_pair's_order": {"agree": 1, "disagree": 0}, "mean_difference": -0.075, "mean_absolute_difference_as_percent_of_the_mean_size": 0.0, "mean_absolute_difference_in_changes_between_members_as_percent_of_their_mean_size": 31.2}, "PBEsol against r²SCAN": {"on_each_member's_sign": {"agree": 2, "disagree": 0}, "on_each_pair's_order": {"agree": 1, "disagree": 0}, "mean_difference": 0.175, "mean_absolute_difference_as_percent_of_the_mean_size": 0.1, "mean_absolute_difference_in_changes_between_members_as_percent_of_their_mean_size": 18.8}}}, {"quantity": "shift from the substrate's own line, of a surface atom that the species has changed, in eV", "methods_and_checks": ["Plane-wave PAW DFT in VASP 6.6.1, as the difference of total energies with and without a core hole, corrected on a surface for the hole's periodic images. Each functional takes the same structure, which r²SCAN+rVV10 in our DFT code relaxed, mostly from a learned potential's proposal. Each element's binding energies are tied to one measured line, so the functionals' agreement on their size shows little, and it's their changes between members that test them. The runs have a frozen core, and on our test molecules r²SCAN's 2p shifts of Al, Si, P and S were on average 6 to 7% larger than all-electron PySCF's, by up to 0.6 eV, and some metals' were off by as large a share or more. A small shift whose initial- and final-state parts nearly cancel can be off by a larger one. A member with unlike atoms of an element gives the sort that its note names. Unless the quantity names an element, that atom can be of another element from one member to the next, as the one that binds comes first. Outside metals each face has its own zero, its vacuum level, so a change of binding energy between faces includes that of their potentials, and spectra wouldn't show it as it stands. Members can differ in their site and coverage, and their own records have the known errors."], "members": [{"member": "0", "note": "2p3/2 of surface Zn bonded to 3 O, and to C of the species; the mean of 1 at -0.10 and 1 at 0.85 in r²SCAN; its sort is unchecked against measurements", "r²SCAN": 0.38, "HSE06": 0.33, "PBEsol": 0.38}, {"member": "1", "note": "1s of surface O bonded to 2 Zn, and to Al of the species; its sort is unchecked against measurements", "r²SCAN": -0.23, "HSE06": -0.25, "PBEsol": -0.22}], "agreement": {"margin": 0.1, "all methods": {"on_each_member's_sign": {"agree": 2, "disagree": 0}, "on_each_pair's_order": {"agree": 1, "disagree": 0}}, "HSE06 against r²SCAN": {"on_each_member's_sign": {"agree": 2, "disagree": 0}, "on_each_pair's_order": {"agree": 1, "disagree": 0}, "mean_difference": -0.035, "mean_absolute_difference_as_percent_of_the_mean_size": 11.5, "mean_absolute_difference_in_changes_between_members_as_percent_of_their_mean_size": 4.9}, "PBEsol against r²SCAN": {"on_each_member's_sign": {"agree": 2, "disagree": 0}, "on_each_pair's_order": {"agree": 1, "disagree": 0}, "mean_difference": 0.005, "mean_absolute_difference_as_percent_of_the_mean_size": 1.6, "mean_absolute_difference_in_changes_between_members_as_percent_of_their_mean_size": 1.6}}}]}